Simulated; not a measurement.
{"formula": "Ba3Ge2P4", "space_group": "C2/c", "property": "Bader charges", "method": {"name": "r²SCAN+rVV10, with Bader's analysis of the density", "program": "our DFT code", "known_error": "In our tests on over 100 crystals, our DFT code's and VASP's mean charges of an element differed by 0.01 e in the median, and by about 0.3 e at most, in perchlorates, where our DFT code's match a calculation with all the electrons."}, "notes": ["Sites are numbered by element in the order of the structure's list, and are given only where an element's atoms differ by 0.05 e or more.", "A Bader charge is not an oxidation state: in a salt it's usually smaller, and in an alloy it also counts how the atoms share the space.", "Our own script averages the atoms' charges, and gives any maximum of the density on a bond between two like atoms of a non-metal or metalloid to those atoms."], "caution": "The crystal's structure or ground state is in some doubt; see the notes after the results.", "values": {"mean_charges_e": {"Ba": 1.37, "Ge": 0.44, "P": -1.24}, "charges_of_unlike_sites_e": {"Ba1": 1.32, "Ba2": 1.39, "P1": -1.36, "P2": -1.13}, "mean_basin_volumes_Å3": {"Ba": 28.2, "Ge": 18.8, "P": 33.6}}, "structure": {"cell": {"a": 15.617, "b": 8.895, "c": 7.4, "beta": 92.97}, "sites": [["Ba", "4e", 0, 0.0174, 0.25], ["Ba", "8f", 0.129, 0.3852, 0.584], ["Ge", "8f", 0.1883, 0.1525, 0.9942], ["P", "8f", 0.0622, 0.2772, 0.9963], ["P", "8f", 0.2128, 0.0618, 0.683]], "relaxed_in": "r²SCAN+rVV10", "starting_structure": "a calculated one from the Alexandria database"}, "ground_state": {"method": "r²SCAN+rVV10", "program": "our DFT code", "energy_above_hull_meV_per_atom": 94, "magnetic_order": "none"}, "notes_on_the_results": {"notes": ["The remaining notes are on the crystal's structure and ground state.", "Another structure of this formula, one built by analogy with a form of Ba₃Si₂As₄, in space group C2/c too but with its atoms arranged differently, lies 89 meV per atom below the crystal.", "In r²SCAN+rVV10, a gap as narrow as this crystal's is often half the real one, or less."]}, "run_times": {"this_property": ["Our DFT code, r²SCAN+rVV10 single point with Bader charges (18 atoms, 90 k-points): 19 s on 16 vCPUs (Intel Xeon)."]}}